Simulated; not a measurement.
{"fragment": "CHC", "formula": "C2H", "covered_by": "CO*, 4 in the cell, or 3.9 a nm²", "face": "Ru(0001)", "about": "Part of a network of reactions for the thermal atomic layer deposition of Ru on itself. The slab was cut from the crystal at rev-vdW-DF2's lattice (a = 2.711, c = 4.276 Å), and is 6.4 Å thick, with its lowest 50% of atoms held. In rev-vdW-DF2's tests of this slab with Cl, CO and an adatom, a finer k-mesh than the energies' moved an energy of adsorption by up to 0.01 eV (0.5%), a wider cell (where the site was the same) by 0.01 eV (0.6%), and more held layers by 0.07 eV (3.3%), where the percentages are of those energies' mean size.", "method": "Plane-wave PAW DFT in our DFT code. rev-vdW-DF2 made the structures and vibrations, from starts that learned potentials proposed, and r²SCAN+rVV10, optB88-vdW and RPBE are single points on those structures. optB88-vdW is close kin to rev-vdW-DF2, so their agreement shows little. RPBE has no dispersion, so it binds large fragments too weakly, to the slab and to each other. A star marks what is adsorbed. Energies are electronic, with no zero-point energy unless they say so. PET-MAD ran with D3 dispersion. The slab is Ru64, with its lowest 32 atoms held, in a cell of 1.02 nm² by 22.5 Å, with a dipole correction. Its k-mesh is 2×2 shifted for structures and 3×3 shifted for energies, which are extrapolated from a Gaussian smearing of 0.2 eV. Each energy had a search for lower electronic states. rev-vdW-DF2's also tested for a magnet, and the other methods have spin only where it found one. In a bond or a structure the slab's atoms are marked (s) and the layer's (l), and z is from the slab's highest atom under the layer alone. Atoms count as bonded within 1.22 times the sum of their covalent radii plus 0.1 Å, and hollows of different stacking aren't told apart. Wavenumbers are with the slab held still, so by the reduced mass the stretch of a bond to one of its atoms is too low, by up to about half where that atom is much the lighter. The layer is held still too, so the stretch of a heavy atom's bond to one of its light atoms can be several times too low. The layer's copies are spectators, and whatever the equation names is added to them. Every structure has that same count, which stay whole on the slab but are arranged anew, and its energy is taken against the layer alone, as its own search arranged it, which needn't be the lowest way. What is added can squeeze the spectators into the rest of a small cell, which can cost more than on a wide face at this coverage. Only a metal atom that is added, bare or in a complex, may bond to spectators, and not if one of its ligands is their like. Any other bond to one counts as another species, and so as another step. Whether such a layer would form, or last at a process's temperature, isn't tested here.", "the_layer_alone_in_rev-vdW-DF2": {"copies_by_their_bonds": {"C to 1 Ru": 4}}, "known_errors": ["Against 9 binding energies of H, O and small molecules on Ru, Rh and Ir, derived from measurements, the mean absolute error was 0.33 eV (29% of the mean size) in rev-vdW-DF2, 0.49 (43%) in r²SCAN+rVV10, 0.33 (29%) in optB88-vdW and 0.29 (25%) in RPBE. In rev-vdW-DF2, all of them were too strong. RPBE's error is mostly that of NH₃ and two alkanes, which it binds too weakly or not at all. In rev-vdW-DF2, 7 differences between them of over 0.2 eV (0.61 on average) were 25% off, and 100% had the right sign. So rev-vdW-DF2 missed our pass mark (0.2 eV and 25%, with differences under 50% off and 85% right in sign). Trends between faces are barely tested. No measured case had a halogen, a precursor or a large ligand, or was on Mo or a compound.", "That check is of clean faces. Among spectators only two values were checked, water's binding among O on Ru and CO's barrier to burning among O on Rh (with 0.44 of a layer, against the measured 0.5), and the mean absolute error was 0.18 eV (20% of the mean size) in rev-vdW-DF2, 0.33 (37%) in r²SCAN+rVV10, 0.18 (21%) in optB88-vdW and 0.27 (30%) in RPBE. These are too few for a pass.", "A lower arrangement may exist. A fragment that is no step's reactant has seldom had such a start.", "Of 161 random states and tops on covered faces, a search twice as long from another seed found one lower by over 0.1 eV for 29 (18%), by 1.12 eV at most, and only a higher one for 25. It found one for 1 of the 2 that had none.", "In 14 random cases with no spin in the narrower cells, VASP's r²SCAN+rVV10 gave the saddles' heights over their two ends within 0.008 eV of this program's on average (1.0% of their mean size), and 0.04 eV at worst."], "search": "The learned potential PET-MAD relaxed 56 starts, and then 32 changes to the lowest. Another learned potential relaxed the lowest again. DFT relaxed 5 of the proposed structures.", "reaction": "2 CH4(g) → CHC* + 3.5 H2(g)", "its_energy_eV": {"covered": {"rev-vdW-DF2": 1.9, "r²SCAN+rVV10": 2.11, "optB88-vdW": 2.08, "RPBE": 2.87, "range": "0.97 eV, 43% of their mean size (0.21 eV without RPBE)", "signs": "agree"}, "clean": {"rev-vdW-DF2": 1.84, "r²SCAN+rVV10": 1.99, "optB88-vdW": 1.96, "RPBE": 2.58}}, "rise_from_the_clean_face_eV": {"rev-vdW-DF2": 0.06, "r²SCAN+rVV10": 0.12, "optB88-vdW": 0.11, "RPBE": 0.3, "range": "0.24 eV, 163% of their mean size (0.06 eV without RPBE)", "signs": "agree"}, "in_rev-vdW-DF2": {"bonded": "C to 3 Ru (×2)", "bonded_on_the_clean_face": "C to 3 Ru (×2)", "bonds_to_the_slab_Å": {"C1–Ru(s)": [1.97, 2.05, 2.08], "C2–Ru(s)": [2.23, 2.23, 2.26]}, "own_bonds_Å": {"C1–C2": 1.4, "C2–H3": 1.09}, "bader_charge_e": -0.73, "bader_charges_e": {"C1": -0.51, "C2": -0.34, "H3": 0.12}, "work_function_eV": {"the_layer_alone": 5.94, "with_it": 5.88}, "wavenumbers_cm-1": "251 277 417 445 502 749 918 1215 3047", "to_the_nearest_spectators_Å": ["C2–C(l) 3.27", "C1–C(l) 3.43", "C2–C(l) 4.15"], "structure_Å": "C1 0.00 0.00 1.12; C2 -1.17 0.65 1.52; H3 -1.49 0.84 2.55; Ru(s) -1.46 -0.86 -0.10; Ru(s) 1.37 -0.83 -0.04; Ru(s) -0.01 1.63 -0.11; Ru(s) -2.63 1.51 0.02; C(l) -4.01 2.25 1.35; C(l) -0.07 -3.34 1.87; C(l) 1.39 3.90 1.89"}, "run_times": ["a search for a fragment's layers with the learned potential PET-MAD (104 atoms): 2,716 s on 16 vCPUs (AMD EPYC).", "anneals by molecular dynamics, and relaxations with a learned potential, and not DFT (72 atoms): 202 s on one shared H100.", "relaxations with a learned potential, and not DFT, 2 runs (72 to 75 atoms): 1 to 4 s each on one shared H100.", "rev-vdW-DF2 relaxation of a slab in our DFT code, 9 runs (72 to 75 atoms): 74 to 607 s each on 16 vCPUs (AMD EPYC, Intel Xeon).", "rev-vdW-DF2 single point on a slab in our DFT code, with a search for lower electronic states, 3 runs (72 to 75 atoms): 20 to 757 s each on 16 vCPUs (AMD EPYC, Intel Xeon).", "a search for a fragment's poses with the learned potential PET-MAD (67 atoms): 72 s on 16 vCPUs (AMD EPYC).", "a search for a fragment's poses among spectators with the learned potential PET-MAD (75 atoms): 385 s on 16 vCPUs (Intel Xeon).", "r²SCAN+rVV10 single point on a slab in our DFT code, with a search for lower electronic states, 2 runs (72 to 75 atoms): 102 to 235 s each on 16 vCPUs (AMD EPYC).", "optB88-vdW single point on a slab in our DFT code, with a search for lower electronic states, 2 runs (72 to 75 atoms): 41 to 54 s each on 16 vCPUs (AMD EPYC).", "RPBE single point on a slab in our DFT code, with a search for lower electronic states, 2 runs (72 to 75 atoms): 32 to 39 s each on 16 vCPUs (AMD EPYC).", "rev-vdW-DF2 force constants of an adsorbate by finite differences in our DFT code (75 atoms): 342 s on 16 vCPUs (Intel Xeon)."]}